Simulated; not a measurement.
{"formula": "Y2RhGeSi", "space_group": "C2/m", "property": "orbital make-up of the electronic states", "method": {"name": "r²SCAN, with Löwdin's projections of the states", "program": "our DFT code", "known_error": "In our tests on 61 crystals, our DFT code and VASP agreed within 0.05 eV on a centre and 1 point on a share nine times in ten, but another choice of orbitals often changes a share by 10 to 60% of itself, and typically moves a centre by 0.1 eV, or by 0.3 for an early metal's d and 0.7 for a metal's p."}, "notes": ["Our DFT code projects the states on free atoms' orbitals, made orthogonal by Löwdin's method, and our own script averages over energy, so counts and shares are approximate.", "A shell's centre is the mean energy of the middle 80% of its filled states, over all its element's atoms, and its marks are the means around their 10% and 90% points. Its count includes its share of the bonds, so a formally empty shell has one too.", "Energies are from the Fermi level, and states are counted down to −12 eV, or −17 for Y 4d, Ge 4s, Ge 4p and Si 3p. A shell may have gaps between its marks, so its centre is a mean and needn't be a level. Weight in a distant band can pull a mark far out, and the centre too.", "Densities of states are of both spins, and are converged to about 5%, except beside narrow peaks and in dips. Those at the Fermi level are averaged over about 0.1 eV, so beside a steep edge they take in its tail.", "The rest of the states lies in shells that aren't named, such as most elements' outer s, or in no orbital, as between the atoms. Most metals' empty p shells aren't projected on, so their neighbours' counts and shares take in part of that weight.", "The d shell of Y is wide enough to take in part of the neighbours' states, so its weight in the filled states and at the Fermi level can be too high.", "The remaining notes are on the crystal's structure and ground state.", "r²SCAN can give a metal moments that are too large, or that the real one lacks, and can choose the wrong order."], "values": {"filled_shells": {"Y 4d": {"electrons_per_atom": 2.1, "centre_eV": -2.35, "lower_mark_eV": -7.2, "upper_mark_eV": -0.3}, "Rh 4d": {"electrons_per_atom": 8.4, "centre_eV": -2.99, "lower_mark_eV": -4.8, "upper_mark_eV": -1.3}, "Ge 4s": {"electrons_per_atom": 1.3, "centre_eV": -8.71, "lower_mark_eV": -10.0, "upper_mark_eV": -6.1}, "Ge 4p": {"electrons_per_atom": 3.0, "centre_eV": -2.57, "lower_mark_eV": -4.7, "upper_mark_eV": -1.0}, "Si 3p": {"electrons_per_atom": 2.8, "centre_eV": -3.38, "lower_mark_eV": -5.6, "upper_mark_eV": -0.8}}, "states_at_the_fermi_level_per_eV_per_atom": 0.43, "mean_states_per_eV_per_atom_in_ranges_from_the_fermi_level": {"−1.5 to 0 eV": 0.56, "−0.3 to 0 eV": 0.46, "0 to 0.3 eV": 0.52, "0 to 1.5 eV": 0.48}, "shares_at_the_fermi_level_percent": {"Y 4d": 51, "Rh 4d": 21, "Si 3p": 12, "Ge 4p": 8, "Ge 4s": 1, "the rest": 6}, "states_at_the_fermi_level_per_eV_per_atom_of_its_element": {"Y 4d": 0.55, "Rh 4d": 0.45, "Ge 4s": 0.013, "Ge 4p": 0.18, "Si 3p": 0.26}}, "structure": {"cell": {"a": 10.651, "b": 4.21, "c": 10.175, "beta": 118.64}, "sites": [["Y", "4i", 0.0018, 0, 0.1739], ["Y", "4i", 0.1845, 0, 0.6078], ["Rh", "4i", 0.2672, 0, 0.1155], ["Ge", "4i", 0.4857, 0, 0.6249], ["Si", "4i", 0.3569, 0, 0.9344]], "relaxed_in": "r²SCAN", "starting_structure": "a calculated one from the Open Quantum Materials Database"}, "ground_state": {"method": "r²SCAN", "program": "our DFT code", "energy_above_hull_meV_per_atom": 24, "magnetic_order": "ferromagnetic"}, "notes_on_the_results": {"notes": ["Within 1.5 eV of the Fermi level the density of states, per eV and atom and averaged over about 0.1 eV, is highest (0.72) at −1.05 eV. Within 1.5 eV of the Fermi level it is lowest (0.36) at +1.15 eV."]}, "run_times": {"this_property": ["Our DFT code, r²SCAN single point with density of states (10 atoms, 9×9×9 k-mesh, 17×17×17 k-mesh for the density of states, spin-polarised): 3.4 min on 16 vCPUs (AMD EPYC)."]}}